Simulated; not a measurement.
{"formula": "Ac2CdCl8", "space_group": "C2/m", "property": "band gap", "method": {"name": "HSE06, without phonons or spin–orbit coupling, but for the values that name the coupling", "program": "dft"}, "notes": ["HSE06's band edges were sought on its k-mesh, at points where the ground state's bands lie at or near their edges, and where its own levels pointed to a narrower gap. So a place that symmetry doesn't fix is usually taken from those bands, and is only rough.", "The change that spin–orbit coupling makes to the gap is from HSE06 made self-consistent with it.", "Coordinates of k are in the reciprocal axes of the conventional cell."], "structure": {"cell": {"a": 19.842, "b": 4.244, "c": 7.293, "beta": 91.07}, "sites": [["Cd", "2a", 0, 0, 0], ["Ac", "4i", 0.3428, 0, 0.6811], ["Cl", "4i", 0.101, 0, 0.5292], ["Cl", "4i", 0.1322, 0, 0.0236], ["Cl", "4i", 0.2661, 0, 0.3092], ["Cl", "4i", 0.4915, 0, 0.7726]], "relaxed_in": "r²SCAN+rVV10", "starting_structure": "a calculated one from the Alexandria database"}, "values": {"band_gap_eV": 5.09, "gap_type": "indirect", "valence_top_at": "near k = (0, 0.22, 0)", "conduction_bottom_at": "Γ", "least_direct_gap_eV": 5.16, "least_direct_gap_at": "Γ", "band_gap_with_spin_orbit_eV": 5.08, "least_direct_gap_with_spin_orbit_eV": 5.14}, "ground_state": {"method": "r²SCAN+rVV10", "program": "dft", "energy_above_hull_meV_per_atom": 78, "band_gap_eV": 4.26, "band_gap_with_spin_orbit_eV": 4.26, "magnetic_order": "none"}, "notes_on_the_results": {"on_the_method": {"known_error": "In our tests on ten ionic halides to which it gave 4 to 6 eV, HSE06 was 1.1 to 2.6 eV narrower than the measured band gap."}}, "run_times": {"this_property": ["HSE06 single point with band energies, 2 runs (11 atoms): 15 s (15 k-points, bands at 1 k-point) and 30 s (25 k-points, bands at 6 k-points) on 16 vCPUs (Intel Xeon).", "HSE06+SOC single point with band energies (11 atoms, 15 k-points, bands at 1 k-point): 3.2 min on 32 vCPUs (Intel Xeon).", "Together these used 1.9 vCPU-hours."]}}